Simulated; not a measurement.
{"title": "Diffusion of Na through NbSi₂, by Si vacancies", "series": ["Guests in NbSi₂, on the Si site", "Na in silicides, on a non-metal's site"], "method": "Plane-wave PAW DFT in our DFT code, in a neutral periodic cell of the ideal crystal, of fixed size, at 0 K, with no zero-point energy or spin–orbit coupling. The learned potential PET-OMat-S 1.0 proposed starting structures, and gives none of the values. r²SCAN relaxed them with quicker settings: a 2×2×2 k-mesh, a smearing of 0.2 eV, coarser grids, larger cores for a host's late metals, and plane waves that fade out around 390 eV. r²SCAN's energies are single points at those structures, on a 5×5×5 mesh (interpolated from a coarser one) with that cutoff at 390 eV and a search for lower electronic and magnetic states, and are extrapolated from a smearing of 0.1 eV to none. PBEsol, RPBE and optB86b-vdW gave single points on the coarse mesh, with spin only where r²SCAN has moments and with those structures stretched to each one's own lattice, and take r²SCAN's correction for the mesh.", "search": "The potential found 25 forms and tried 75 paths between them. r²SCAN then made 18 relaxations, screened the saddles that could matter by single points, and made 12 climbing-image elastic bands, from bent starts. No saddle's vibrations were calculated. The search allows one vacancy, within 5.5 Å of the guest, and at most one host atom on a wrong site, so it leaves out clusters of vacancies. This is diffusion through the perfect lattice, while in a real film grain boundaries are often much faster.", "definitions": "The migration barrier is the highest saddle of the lowest path found on which the guest can travel without end, over the defect's lowest form. The pair has to travel as a whole, so the vacancy must also get round the guest, or leave it and come back. A binding energy is positive where the two attract. The activation energies are the highest saddle over the lone guest on its site, with and without the cost of making the vacancy, and hold at low temperature while few guests are paired. But where a vacancy costs less than the binding energy, most guests on these sites are paired in equilibrium, so the one with equilibrium vacancies counts from the pair, and equals the migration barrier. Clusters aren't allowed for. A guest that prefers another sort of site has to pay that difference too. A removed host atom goes to a reservoir at either of two limits. Each is where the host meets that pure element (body-centred cubic Nb; diamond-cubic Si) or, if that comes first, where the other element's vacancies cost nothing. Each method has its own limits, which are named as in r²SCAN. These are outer bounds, which ignore antisites, the host's other compounds and any that the guest would form. A relaxation volume is by how much the defect would swell the crystal at a fixed shape (which the bulk modulus also assumes), and directions are on the conventional cell's three axes.", "known_errors": "Against measurements, the main method's activation energies with equilibrium vacancies, taken at a pure element's chemical potential or midway between the two and not at these records' narrower limits, were 51% off on average (2.25 eV, and at worst 101% too high, for Mo in MoSi₂) for 10 cases in TiC, ZrC, NbC, NiAl, MoSi₂, TiSi₂, CoSi₂ and TiN, and 9 were too high. That misses our mark for the values. The other functionals erred alike. The cell's size and the search's limits explain a part. The rest, which wasn't tested, is probably that real samples are off stoichiometry, and diffuse by clusters of defects or along boundaries. So diffusion in a real film may be many decades faster. The barrier wasn't checked apart from the other terms. In tests, a final mesh 1.6 times as dense moved 9 barriers by 0.01 eV on average (0.4% of their size, and 0.03 eV at most), and 21 vacancies' formation energies by 0.03 eV on average (1.4% of their size, and 0.13 eV at most). Cells of twice the size moved 14 barriers by 0.09 eV on average (3.0% of their size, and 0.39 eV at most), and 12 vacancies' formation energies by 0.07 eV on average (2.3% of their size, and 0.29 eV at most). VASP in our DFT code's place moved 7 barriers by 0.01 eV on average (0.3% of their size, and 0.02 eV at most), and 4 vacancies' formation energies by 0.01 eV on average (0.3% of their size, and 0.02 eV at most). The search can miss a lower path or form. Of 53 routes that a test searched again, twice as hard and with other potentials, 4 ended with a saddle or a resting form over 0.1 eV lower, and 2 with one that much higher, by up to 23% of the barrier. Binding energies are less sure in proportion. The denser mesh moved 7 of them by 0.03 eV on average (9% of their size, and 0.06 eV at most), and the larger cells moved 10 by 0.04 eV (10%, and 0.14 eV at most).", "host": {"name": "NbSi₂", "structure": "CrSi₂ type", "space_group": "P6_222 (180)", "r²SCAN lattice constants, Å": [4.795, 4.795, 6.582], "r²SCAN bulk modulus, GPa": 185, "supercell": "162 sites, at least 13.16 Å from their images", "formation energy, eV per atom": {"r²SCAN": -0.54, "PBEsol": -0.66, "RPBE": -0.53, "optB86b-vdW": -0.53}, "r²SCAN mean Bader charges, e": {"Nb": 0.9, "Si": -0.45}, "r²SCAN chemical potentials, in eV from the pure elements'": {"Nb-rich": {"Nb": 0.0, "Si": -0.8}, "Si-rich": {"Nb": -1.61, "Si": 0.0}}}, "values": {"migration barrier, eV": {"r²SCAN": 1.53, "PBEsol": 1.47, "RPBE": 1.4, "optB86b-vdW": 1.35}, "vacancy's formation energy, eV": {"against pure Si": {"r²SCAN": 2.43, "PBEsol": 2.77, "RPBE": 2.29, "optB86b-vdW": 2.43}, "Nb-rich": {"r²SCAN": 1.63, "PBEsol": 1.78, "RPBE": 1.5, "optB86b-vdW": 1.63}, "Si-rich": {"r²SCAN": 2.43, "PBEsol": 2.77, "RPBE": 2.29, "optB86b-vdW": 2.43}}, "activation energy with equilibrium vacancies, eV": {"Nb-rich": {"r²SCAN": 2.39, "PBEsol": 2.55, "RPBE": 2.21, "optB86b-vdW": 2.36}, "Si-rich": {"r²SCAN": 3.19, "PBEsol": 3.54, "RPBE": 3.0, "optB86b-vdW": 3.16}}, "binding energy of the lowest pair, eV": {"r²SCAN": 0.77, "PBEsol": 0.7, "RPBE": 0.69, "optB86b-vdW": 0.63}, "activation energy at a fixed concentration of vacancies, eV": {"r²SCAN": 0.76, "PBEsol": 0.77, "RPBE": 0.71, "optB86b-vdW": 0.73}, "r²SCAN binding energy of a pair 4.79 Å apart, partly with the quicker settings, eV": -0.02, "the path's highest hop that moves the guest": {"in which": "the guest moves 1.5 Å", "its top over the lowest pair, eV": {"r²SCAN": 0.08, "PBEsol": 0.08, "RPBE": 0.08, "optB86b-vdW": 0.08}}, "directions": "That barrier is for travel along [0 0 1] or any equivalent. A vacancy that goes further than 5.5 Å from the guest wasn't tried, and might open more directions at that barrier.", "migration barrier in all three dimensions (an upper bound), eV": {"r²SCAN": 1.71, "PBEsol": 1.58, "RPBE": 1.55, "optB86b-vdW": 1.55}, "agreement": "r²SCAN, PBEsol, RPBE and optB86b-vdW put the migration barrier from 1.35 to 1.53 eV, a spread of 12% of r²SCAN's value."}, "rates": {"about": "Each is log₁₀ of a rate in s⁻¹, as ν exp(−E/kT) with that functional's energy. ν is 5.5 THz, the frequency in a sine-shaped well of the limiting hop's r²SCAN height, length and mass. That leaves out the entropy and the number of equivalent hops, which can add two or more decades, and an error of 0.1 eV is 0.75 decades at 400 °C.", "one pair's passages over the highest saddle": {"100 °C": {"r²SCAN": -7.9, "PBEsol": -7.1, "RPBE": -6.2, "optB86b-vdW": -5.5}, "400 °C": {"r²SCAN": 1.3, "PBEsol": 1.8, "RPBE": 2.2, "optB86b-vdW": 2.6}, "800 °C": {"r²SCAN": 5.6, "PBEsol": 5.9, "RPBE": 6.1, "optB86b-vdW": 6.4}}}, "the lowest form, in r²SCAN": {"form": "The guest is on a site of Si, 0.53 Å from its centre. Empty site: Si (2.0 Å from the guest).", "guest's nearest atoms' distances, Å": {"Nb": [2.63, 2.69, 3.0, 3.01, 3.08], "Si": [2.69, 2.71, 2.91, 2.92, 3.0, 3.04, 3.33]}, "guest's Bader charge, e": 0.74, "guest's Bader volume, Å³": 7.2, "guest's moment, μB": 0.0, "relaxation volume, Å³": 5.6, "atoms around the guest (x y z from it, Å)": "Nb 1.59 -0.94 1.88; Nb -2.30 1.30 -0.54; Si 0.29 2.64 -0.48; Si -2.20 -1.51 -0.47; Si -0.89 -2.16 1.74; Si 1.39 1.92 1.71; Si 0.21 -1.46 -2.61; Nb 0.27 -2.96 -0.45; Nb 0.23 1.28 -2.71; Si 2.64 -1.44 -0.45; Nb 2.75 1.30 -0.45; Si -2.03 -0.18 -2.63"}, "the highest saddle, in r²SCAN": {"on a hop in which": "an atom of Si moves 2.57 Å", "that atom's nearest atoms' distances, Å": {"Nb": [2.49, 2.51, 3.04, 3.21], "Si": [2.51, 2.58, 3.01], "Na": [2.81]}, "guest's nearest atoms' distances, Å": {"Si": [2.62, 2.66, 2.81, 2.83, 2.83, 3.04, 3.31, 3.32], "Nb": [2.75, 2.77, 2.8, 2.83, 3.02]}, "guest's Bader charge, e": 0.72, "guest's Bader volume, Å³": 6.7, "guest's moment, μB": 0.0, "relaxation volume, Å³": 8.4, "atoms around the guest (x y z from it, Å)": "Si -1.12 0.76 2.25; Si 0.05 -1.35 -2.29; Nb 1.39 -0.65 2.29; Nb 0.13 1.52 -2.32; Nb 0.15 -2.79 -0.04; Si -2.55 -0.72 -0.92; Si 2.54 -1.25 0.00; Nb -2.34 1.58 0.07; Si 0.18 2.83 -0.04; Nb 2.62 1.51 -0.01; Si -1.03 -1.93 2.12; Si 1.31 2.16 2.15; Si 2.51 0.06 -2.18"}, "path": {"about": "Energies here are r²SCAN's with the quicker settings, over form A, which is the lowest with the final ones. These hops can be repeated without end, and each round advances the guest by 2.19 Å along [0 0 1] on average.", "forms": {"A": {"energy, eV": 0.0, "form": "The guest is on a site of Si, 0.53 Å from its centre. Empty site: Si (2.0 Å from the guest)."}, "B": {"energy, eV": 0.9, "form": "The guest is on a site of Si, 0.04 Å from its centre. Empty site: Si (3.1 Å from the guest)."}, "C": {"energy, eV": 0.33, "form": "The guest is on a site of Si, 0.34 Å from its centre. Empty site: Si (2.3 Å from the guest)."}}, "hops": [{"from": "A", "to": "B", "in which": "an atom of Si moves 2.71 Å", "top, eV": 1.25}, {"from": "B", "to": "C", "in which": "an atom of Si moves 2.57 Å", "top, eV": 1.48}, {"from": "C", "to": "B", "in which": "an atom of Si moves 2.57 Å", "top, eV": 1.48}, {"from": "B", "to": "A", "in which": "an atom of Si moves 2.71 Å", "top, eV": 1.25}, {"from": "A", "to": "A", "in which": "the guest moves 1.5 Å", "top, eV": 0.08}]}, "run_times": ["r²SCAN relaxation of the perfect supercell, in our DFT code (162 atoms): 75 s on 16 vCPUs (AMD EPYC).", "r²SCAN single points at the full cutoff, on the fine mesh with a search for lower electronic states, and on the coarse mesh, in our DFT code, 11 runs (161 to 162 atoms): 31 to 55 s each on one H100.", "single points in PBEsol, RPBE, optB86b-vdW, in our DFT code, 4 runs (161 to 162 atoms): 13 to 52 s each on one H100.", "relaxations of a reference crystal or molecule in each functional, in our DFT code, 8 runs (1 to 9 atoms): 5 to 38 s each on 8 vCPUs (AMD EPYC).", "a search for forms and paths with the learned potential PET-OMat-S 1.0, which only proposes structures (161 atoms): 561 s on 8 vCPUs (AMD EPYC).", "a stretch of the search for the lowest path, which is many r²SCAN relaxations and elastic bands, in our DFT code (161 atoms): 307 s on one H100.", "a search for single sites' forms with the learned potential PET-OMat-S 1.0, which only proposes structures, 2 runs (161 to 162 atoms): 57 to 357 s each on 4 vCPUs (AMD EPYC).", "r²SCAN relaxations of one site, in our DFT code, 2 runs (161 to 162 atoms): 140 to 742 s each on 8 vCPUs (AMD EPYC, Intel Xeon 6975P-C)."]}